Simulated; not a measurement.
{"formula": "TaMo6", "space_group": "R-3", "property": "optical response and colour of a metal", "method": {"name": "r²SCAN", "program": "dft", "known_error": "In our tests on 21 metals, its reflectance near 633 nm missed the measured one by 4 percentage points in the median, but by 19 to 28 in copper, TiN and AuAl₂, and in an earlier test by 38 in VN."}, "notes": ["The spectrum is that of independent particles, without local fields or spin–orbit coupling. The free electrons' damping isn't calculated, but taken as 0.1 eV. The transitions between bands are smeared by 0.1 eV, and their lifetimes, which would smooth peaks and dips, are left out.", "A reflectance is a flat surface's at normal incidence, and the colour is that of its mirror reflection in daylight. They and ε are means over polarisations. The film is free-standing and has that mean ε, and the sunlight is AM1.5G. The sphere is far smaller than the wavelength, and a value for a range is a mean over photon energy.", "The lowest plasmon is taken as the first energy at which ε₁ rises through zero with an ε₂ under 2, or under 5 if that zero is sharp. The strongest peak of energy loss can lie far higher. Over 8 eV ε₁ often grazes zero, so the plasmon can be many eV wide, and another zero could have counted. Its energy hasn't been tested against measurement."], "caution": "The crystal's structure or ground state is in some doubt; see the notes after the results.", "structure": {"cell": {"a": 11.837, "c": 2.757}, "sites": [["Ta", "3a", 0, 0, 0], ["Mo", "18f", 0.0478, 0.2396, 0.665]], "relaxed_in": "r²SCAN", "starting_structure": "a calculated one from the Alexandria database"}, "values": {"unscreened_plasma_energy_of_free_electrons_eV": 7.36, "least_unscreened_plasma_energy_over_polarisations_eV": 7.3, "polarisation_of_plasmon_and_onset": "none, as they are those of the mean ε", "lowest_plasmon_eV": 11.11, "interband_onset_eV": null, "reflectance_percent": {"450 nm": 60, "550 nm": 58, "633 nm": 60, "650 nm": 61}, "permittivity_at_633_nm": {"ε1": -1.4, "ε2": 28}, "interband_ε2": {"0.5 eV": 42, "0.75 eV": 25, "1 eV": 31, "1.25 eV": 33, "1.5 eV": 35, "2 eV": 28, "3 eV": 23, "5 eV": 19}, "plasmonic_quality_−ε1/ε2_at_633_nm": 0.05, "colour_CIELAB": {"L*": 81, "a*": 1, "b*": -1, "C*": 2}, "sunlight_absorbed_by_an_opaque_piece_percent": 34, "daylight_through_a_10_nm_film_percent": 15, "width_of_hyperbolic_range_eV": 0.0, "absorption_of_a_small_sphere_in_water_um2_per_um3": {"400 to 700 nm": 9.7, "700 to 1350 nm": 3.9}, "mean_interband_ε2_from_800_to_2500_nm": 31}, "ground_state": {"method": "r²SCAN", "program": "dft", "energy_above_hull_meV_per_atom": 22, "magnetic_order": "none"}, "notes_on_the_results": {"notes": ["The free electrons' plasma energy is 7.36 eV (7.3 across c and 7.5 along c). The mean ε₁ first rises through zero at 2.09 eV, but with an ε₂ of 28 that is too damped to count as a plasmon. The lowest zero that is sharp, or has little loss, is the plasmon at 11.11 eV.", "Up to 8 eV, the mean ε₂ of the transitions between bands has a local peak of 35 at 1.4 eV. It is already over 1 at 0.3 eV, the lowest energy that is looked at, so no onset is given. A clear window, in which it stays under 1 just above the plasmon, is looked for only where the plasmon lies under 5 eV.", "The absorption of a small sphere of it in water has no strong, clear peak between 0.5 and 5 eV, but rises to 24 μm² per μm³ by 5 eV. The sphere's plasmon needs ε₁ near −3.5 and a small ε₂.", "From 3.26 eV to 3.86 eV, ε₁ is negative for one polarisation and positive for another, and that is the widest of several such stretches. But to count as hyperbolic it has to be larger in size than ε₂ in both, and no such range is 0.05 eV wide. Within that stretch it comes nearest at 3.56 eV, where ε is 1.7 + 22i across c and −2.4 + 22i along c.", "The remaining notes are on the crystal's structure and ground state.", "Another structure of this formula, one from Alexandria in space group I4/mmm, lies 21 meV per atom below the crystal."]}, "run_times": {"this_property": ["r²SCAN single point with independent-particle optics (7 atoms, 640 k-points, 122 bands, k·p interpolation between the k-points): 2.5 min on 4 vCPUs (Intel Xeon)."]}}